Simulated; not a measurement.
{"material": "amorphous Sn₇₁Zn₂₂Ga₇ oxide", "nominal_atomic_percent": {"Ga": 2.55, "O": 63.57, "Sn": 25.87, "Zn": 8.01}, "how_its_cells_were_made": "The learned potential PET-MAD-S 1.6 cooled 6 melts of about 99 atoms (starting temperature 3400 to 3600 K) at 75 to 80 K/ps, with its pressure corrected to DFT's, to 45% of their starting temperature, and then to 300 K in a few ps. VASP, in r²SCAN+rVV10 without spin, then relaxed each glass's atoms and volume at 0 K. Springs kept the hot anions from pairing. So fast a quench leaves more disorder than a real glass has, and the composition may really crystallise or unmix.", "cells": 6, "density": {"method": "The volume that VASP's r²SCAN+rVV10 gave after the learned potential's quench.", "known_error": "It was 4% from the measured density (root mean square) in 45 oxide glasses and dense films.", "g_per_cm3": 6.3}, "thermal_conductivity": {"method": "Calculated by the harmonic theory of Allen and Feldman, in r²SCAN+rVV10 without spin, by our plane-wave PAW DFT code. That relaxed each cell's atoms again at its volume, to 0.003 eV/Å, and found its force constants by perturbation theory, at 500 eV and Γ. They were interpolated to 4×4×4 wavevectors, with the long-ranged forces of the Born charges. A mode's diffusivity sums its couplings to the others by the heat flux, and we gave that sum's delta function a Gaussian's standard deviation of 1 to 1.1 meV, which is four spacings of the lower half of the modes. The modes have Bose–Einstein statistics, and the structure is frozen at every temperature. Anharmonicity, the long free paths of sound waves, any electrons' heat and a film's interfaces are left out.", "known_error": "It usually reads low, and it failed its check on films. For about 55 bulk oxide glasses at room temperature, it gave a median 0.8 of the measured value, and 0.65 to 1.1 for eight in ten. About a quarter of those were measured as diffusivities, which we multiplied by our own heat capacities. For 19 oxide and nitride films the median was 0.8 too, but that range was 0.5 to 1.6, and it predicted the changes between one laboratory's films no better than assuming none. In–Zn and In–Ga–Zn oxides read 0.45 to 0.75, and no oxide of Hf or Zr could be checked. Other temperatures are nearly unchecked, and the cold values can be much lower still, as Si₃N₄'s was at 100 K.", "numerical_tests": "In tests on three to fourteen oxide cells each, other k-points, a higher cutoff or HSE06 moved the value at 300 K by under 2%. Twice the atoms moved Al₂O₃'s by 2%, and SiO₂'s by −1 ± 8%. VASP's force constants, with our own sum, agreed within 3% in two cells.", "at_300_k_w_per_m_k": 0.791, "its_standard_error_over_the_cells": 0.01, "by_cell_at_300_k_w_per_m_k": {"1": 0.786, "2": 0.805, "3": 0.732, "4": 0.798, "5": 0.811, "6": 0.815}, "thermal_diffusivity_at_300_k_mm2_per_s": 0.318, "by_temperature_w_per_m_k": {"100 K": 0.43, "150 K": 0.572, "200 K": 0.672, "250 K": 0.742, "300 K": 0.791, "400 K": 0.852, "500 K": 0.886, "600 K": 0.906}}, "minimum_thermal_conductivity": {"method": "Cahill and Pohl's formula, for comparison, with the speeds of sound from Voigt's averages of VASP's r²SCAN+rVV10 elastic constants. For those a learned potential proposed how the ions follow a strain.", "known_error": "For about 75 oxides and nitrides, the value at 300 K was a median 1.0 times the measured one, and 0.7 to 1.6 for eight in ten. Such cells' Young's moduli average about a fifth under the measured ones, so the speeds are probably a tenth low.", "longitudinal_and_transverse_speeds_km_per_s": [5.23, 2.72], "at_300_k_w_per_m_k": 0.97, "at_high_temperature_w_per_m_k": 1.1}, "thermodynamics": {"method": "Our harmonic sums over the same r²SCAN+rVV10 modes of our DFT code, at constant volume.", "known_error": "They weren't checked against measurements. They leave out anharmonicity, expansion, the glass transition and the configurational entropy.", "heat_capacity_j_per_g_k": {"100 K": 0.169, "150 K": 0.25, "200 K": 0.313, "250 K": 0.36, "300 K": 0.395, "400 K": 0.44, "500 K": 0.465, "600 K": 0.48}, "vibrational_entropy_at_300_k_j_per_k_and_mole_of_atoms": 20.2, "zero_point_energy_mev_per_atom": 67.2}, "vibrations": {"method": "Our sums over the same harmonic r²SCAN+rVV10 modes and Allen–Feldman diffusivities of our DFT code, with the cells pooled. A participation ratio is 1 where all atoms share a mode's energy equally.", "known_error": "They weren't checked against measurements. In four cells of various glasses, VASP's wavenumbers agreed within about 5 cm⁻¹ (root mean square). So small a cell describes the lowest band poorly, and overstates a localised mode's participation ratio.", "columns": ["per cent of the modes", "their mean diffusivity in mm²/s", "per cent of the conductivity at 300 K", "their mean participation ratio at Γ", "per cent of the infrared intensity at Γ, by the Born charges of every cell"], "by_wavenumber_per_cm": {"0 to 50": [1.5, 0.895, 5.5, 0.13, 0.2], "50 to 100": [7.6, 0.49, 15.2, 0.27, 0.9], "100 to 150": [10.6, 0.42, 17.9, 0.33, 2.0], "150 to 200": [10.0, 0.384, 15.0, 0.38, 3.9], "200 to 250": [9.3, 0.327, 11.5, 0.4, 6.4], "250 to 300": [8.1, 0.257, 7.5, 0.4, 7.3], "300 to 350": [6.5, 0.197, 4.4, 0.34, 8.5], "350 to 400": [5.0, 0.191, 3.1, 0.25, 7.7], "400 to 450": [5.5, 0.199, 3.2, 0.24, 11.4], "450 to 500": [6.4, 0.247, 4.3, 0.25, 13.7], "500 to 550": [6.1, 0.252, 3.9, 0.25, 10.8], "550 to 600": [5.7, 0.246, 3.2, 0.23, 10.0], "600 to 650": [4.9, 0.229, 2.3, 0.21, 6.1], "650 to 700": [4.8, 0.196, 1.8, 0.18, 5.4], "700 to 750": [4.5, 0.132, 1.0, 0.14, 2.8], "750 to 800": [2.6, 0.071, 0.3, 0.06, 2.0], "800 to 850": [0.8, 0.014, 0.0, 0.03, 0.7], "850 to 900": [0.1, 0.025, 0.0, 0.01, 0.1]}}, "dielectric_response": {"method": "Perturbation theory in r²SCAN+rVV10 by our DFT code, on a shifted 2×2×2 mesh, with the ions' part from the harmonic modes at Γ. One soft mode can dominate that part in a cell, so these are medians over every cell.", "known_error": "These weren't themselves checked against measurements. In 356 oxide cells both constants were a median 2% above those of a method in VASP, whose static constant erred by about 25% against measured oxides. That one was 1.6 to 1.8 times too high for five of nine films with much La or Zr, and only 0.4 to 0.6 of the four highest measured constants, those of Nb₂O₅, SrTa₂O₆, LaLuO₃ and a bismuth borate.", "electronic_dielectric_constant": 4.22, "static_dielectric_constant": 14.2, "mean_born_charges_e": {"Ga": 3.05, "O": -2.06, "Sn": 4.07, "Zn": 2.24}}, "run_times": ["r²SCAN+rVV10 relaxation, perturbation theory with a field and Allen–Feldman sums in our DFT code, 6 runs (99 to 101 atoms): 663 to 822 s each on 16 vCPUs (AMD EPYC, Intel Xeon)."]}